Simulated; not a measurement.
{"title": "A matched pair for the selective deposition of Ru: Ru(PhEt)(Et-chd), with AcOH as the inhibitor, on TiN(100) and on Si₃N₄", "precursor": "Ru(PhEt)(Et-chd) [(1-ethyl-1,4-cyclohexadiene)(ethylbenzene)ruthenium]", "inhibitor": "AcOH [acetic acid]", "co-reactant": "H₂ [hydrogen]", "series": ["Selective deposition: each precursor, after AcOH [acetic acid], on two surfaces. The first is bare TiN(100), and the second is amorphous Si₃N₄ with 4.3 NH₂ and 4.3 NH per nm²", "Selective deposition: Ru(PhEt)(Et-chd) [(1-ethyl-1,4-cyclohexadiene)(ethylbenzene)ruthenium], after each inhibitor, on two surfaces. The first is bare TiN(100), and the second is amorphous Si₃N₄ with 4.3 NH₂ and 4.3 NH per nm²"], "method": "Plane-wave PAW DFT, on periodic slabs. Learned potentials quenched any glass and proposed the poses and paths, and r²SCAN+rVV10 refined the lowest, so it gives the structures, bond lengths and charges. The other functionals' energies are single points on those structures, with hybrids only where the slab has a gap. A lower pose or path may exist, and only a few sorts of first reaction were searched. On a layer those were up to three sorts at what is left of the surface, and one attack on the inhibitor.", "known_errors": "Such calculations failed our test of whether they predict a measured selectivity. A kinetic rule, which we fixed beforehand, turned their energies into a call of growth on one surface, on the other, or with no selectivity. It was right for 22 of 50 published cases (44%), where always saying “no selectivity” is right for 25. Of the 25 selective cases it got 6 and had 3 backwards, and it called 9 of the other 25 selective. Where all the functionals agreed it was right for 19 of 38. On 24 further cases it got 11, as does that same guess. This tests the slabs, the energies and that rule together, and says nothing of any one energy's accuracy. The simpler comparisons of rates that are given here weren't tested themselves, and neither they nor the methods' agreement should be read as a forecast of whether or where a film grows. Each surface is one small, ideal patch, which is taken to stay as it is. A rate is that of the most reactive site that was found, however scarce, so a face with few such sites can seem as reactive as one with many. Steps, grain boundaries, dirt, later reactions, the precursor's decomposition in the gas and the growth of nuclei are left out, so a ratio of first steps' rates isn't a film's selectivity. This method's transition states missed our check against measurements: r²SCAN+rVV10 put 18 of 19, mostly of small molecules on silicon and metals, lower against the gas than experiments do, and was off by 0.38 eV on average (76% of their mean size, or 3.7 decades in a rate at 250 °C), and rev-vdW-DF2 by 0.30 eV (59%). A second check judged r²SCAN+rVV10's mean errors by pass marks that we fixed beforehand. Its measurements are mostly of small molecules, and its desorptions mostly of weakly bound ones, near 200 K. The 55 free-energy barriers to desorption from metals were 22% off, mostly too high, which passes, but is no better than guessing one value for all (rev-vdW-DF2 was 30% off, mostly too low, and misses). Without Au and Ag r²SCAN+rVV10's error is 32%, which would miss. The 31 on bare oxides and graphite were 18% off, which passes (rev-vdW-DF2 was 29% off, and misses). The 20 prefactors of desorption were 1.5 decades off, mostly too high, which only just passes, but is no better than guessing one value for all. The 16 free-energy barriers to a first reaction on metals were 26% off, mostly too low, which misses (rev-vdW-DF2 was 26% off, mostly too low, and misses). The 14 free-energy barriers to a layer's decomposition on metals were 51% off, mostly too high, which misses, and is no better than guessing one value for all (rev-vdW-DF2 was 50% off, and misses). The worst was four times too high, in a perfect layer that left its fragments no free site, and 3 more layers gave no value. The 10 chances that a precursor reacts at a collision were 4.2 decades off, too high in 8, which misses, and is no better than guessing one value for all (rev-vdW-DF2 was 4.0 decades off, too high in 8, and misses). About half of those references are our estimates from the dose that saturates a face, whereas the calculation is for its best site. The 12 chances that H₂ or CH₄ reacts at a collision with a metal were 1.6 decades off, too high in 12, which passes (rev-vdW-DF2 was 1.0 decades off, too high in 10, and passes). The 43 full layers' densities were 27% off, which misses. On metals the outcome was right for 42 of 43 molecules that react on heating, and 18 of 27 that leave whole, which misses. Another 5 of its slowest cases hadn't ended. No rate was checked for a precursor of Mo, Ru or Hf, on a native oxide, or for any precursor on a layer. The Si₃N₄ slab isn't in its lowest form. The values here count from the slab as it was prepared, unless they say otherwise.", "definitions": "Energies are electronic ones, in eV, with no zero-point term. A binding energy, a top and a reaction energy count from the surface and the molecule apart, and are negative where they lie lower. A reaction's top is its highest saddle, or what stands in for one, and its products may lie higher still. Its barrier is that top above the whole molecule's bound state, as it's given. No barrier was searched between that state and the gas or a path's start, so the desorption barrier is taken as the binding's size. A reaction's values are those of the site where its path was followed, and its product may lie lower at another. A table of the fastest reaction's rates takes each method's own fastest at each temperature. But on a layer each reaction's way in from the gas was followed too, and gives the top where it's the harder step. A layer's loss counts from the intact layer, with any co-reactant apart. It's that of one of the better-held molecules, so a weaker one may go sooner, and the last ones later. A method that has no value for it is given r²SCAN+rVV10's in the fates. Those and the uptakes are a freshly dosed layer's, before any co-reactant. A star marks what is bound to the surface, and ·H a molecule or ligand that has taken up a hydrogen.", "rates": {"about": "Rates are by transition-state theory, from each named method's energies on r²SCAN+rVV10's structures, with a value for each temperature. The spread is the range of the methods' logarithms. rev-vdW-DF2 and optB88-vdW are close kin, so their agreement shows little. Gases are ideal, with their translation, rigid rotation, symmetry number and spin. Calculated vibrations are r²SCAN+rVV10's harmonic ones, of the whole molecule and of the surface's light atoms that it engages. A small imaginary one counts as real, and any under 50 cm⁻¹ is raised to that. Estimated vibrations come from a rule of ours, which turns a gas's rigid motions into soft vibrations and is fitted to calculated ones, so their prefactors are only typical ones. On 919 calculated states, most of them outside that fit, it misses the free energy's thermal part by 12% on average (about 13-fold in a rate at 280 °C), and by far more with bulky ligands, so it's shifted to match a like calculated state where there is one. For a bulky precursor that is bonded or reacting on an insulator's layer, that shift instead comes from fits of ours to how tightly its structure is held, made on about 4,000 calculated states. With each face left out in turn, they miss those states' thermal part by 5% on average (about threefold in a rate at 250 °C). They're less sure in the most crowded states, and at a top that is no saddle. On a conductor's layer the same fits are used, and are less sure, since they were made on insulators. They're corrected there by half of their mean miss on the clean face, for that precursor or else for others. Every site is taken to cover 0.2 nm², to match the calculated one, to ignore its neighbours and to trap each molecule that strikes it while it's empty. Desorption follows from that by detailed balance. “At once” marks a constant over kT/h, about 10¹³ s⁻¹, where this theory fails and no spread is given. A reaction's rate is how fast an unreacted site is converted for good, if that were its only reaction. A product can fall back until its by-product leaves, or until a further step uses it up, which is assumed to take a second. Only the time that a site spends unreacted is counted, so a rate can exceed that step's. A layer's group that leaves as a molecule counts as lost only once it's in the gas. An H atom that splits off an arriving molecule on a metal is assumed not to return. The rate includes the wait for a molecule, so it can't exceed the collisions, and methods that all reach that limit may still differ on the barrier. Tunnelling, other conformers and a weakly bound molecule's free gliding are left out, so the spread isn't the whole error. These are single steps on an ideal face, and not rates of growth.", "celsius": [150, 250, 350], "pressures_Pa": {"precursor": 10, "inhibitor": 100, "co-reactant": 100}}, "surfaces": {"TiN(100)": {"is": "bare TiN(100)", "work_function_eV": {"r²SCAN+rVV10": 2.79}}, "Si₃N₄": {"is": "amorphous Si₃N₄ with 4.3 NH₂ and 4.3 NH per nm²", "note": "This is one patch of 1.2 nm² of one glass, whose sites differ from each other and from other patches'. Its top has tetrahedra that share an edge, which may be unusually reactive.", "slab's_band_edges_from_the_vacuum_eV": {"r²SCAN+rVV10": {"highest_filled": -4.53, "lowest_empty": -0.76}, "HSE06-D3(BJ)": {"highest_filled": -5.15, "lowest_empty": -0.75}}}}, "precursor_on_the_clean_surfaces": {"TiN(100)": {"cell": "1.16 nm², 104 atoms before the gas, 3×3 k-points and 510 eV", "doubts": ["Some of these results are doubtful; see the notes after them."], "whole_molecule": {"held_by": "no bond or hydrogen bond, going by distances", "shortest_distances_Å": {"its H to the face's Ti": 2.38}, "its_most_stretched_bond": "Ru–C, by 4%", "bader_charge_of_the_bound_molecule_e": -0.11, "binding_energy_eV": {"r²SCAN+rVV10": -1.24, "rev-vdW-DF2": -1.01, "optB88-vdW": -1.31, "spread": "0.30 eV (24%)"}, "vibrations": "calculated", "desorption": {"log10_rate_constant_per_second": {"r²SCAN+rVV10": [4.2, 6.9, 8.7], "rev-vdW-DF2": [7.0, 9.2, 10.6], "optB88-vdW": [3.4, 6.2, 8.1], "spread": [3.6, 3.0, 2.5]}}}, "fastest_reaction_by_r²SCAN+rVV10_at_250_C": {"equation": "Ru(PhEt)(Et-chd) → Ru(PhEt)* + Et-chd*", "doubts": ["Some of these results are doubtful; see the notes after them."], "sort": "scission of its Ru–Et-chd bond", "lengths_at_its_top_Å": {"Ru–C, parting": 2.12}, "bader_charge_of_the_gas's_atoms_at_its_end_e": -0.46, "vibrations": "calculated", "log10_prefactor_per_second_at_250_C": 13.0, "notes_on_the_results": {"doubts": ["Another proposed path, which might be lower, came to nothing in DFT.", "Its saddle is very loose, or another motion's.", "On its path the molecule comes near its periodic image, so the values include that contact.", "Its reaction energy is that of a lower form of the product, to which no way was calculated."]}}, "other_reactions": [{"equation": "Ru(PhEt)(Et-chd) → Ru(Et-chd)* + PhEt*", "notes_on_the_results": {"doubts": ["No path was found."]}}], "notes_on_the_results": {"doubts": ["The bound molecule comes within 2.4 Å of its periodic image, so its energy includes that contact.", "The lowest pose, at -1.90 eV in r²SCAN+rVV10, has one of the molecule's own bonds open. It isn't taken as the bound molecule, as a reaction's path opens such a bond on its way. That can be easy, and a molecule that settles in that pose is held more firmly, and may face higher barriers, than is given.", "No result was reached for scission of its Ru–PhEt bond, which might be fast."]}}, "Si₃N₄": {"cell": "1.16 nm², 105 atoms before the gas, 1×1 k-points and 510 eV", "doubts": ["Some of these results are doubtful; see the notes after them."], "whole_molecule": {"held_by": "no bond or hydrogen bond, going by distances", "shortest_distances_Å": {"its H to the face's Si": 2.91}, "bader_charge_of_the_bound_molecule_e": -0.02, "binding_energy_eV": {"r²SCAN+rVV10": -1.01, "rev-vdW-DF2": -0.88, "optB88-vdW": -1.17, "HSE06-D3(BJ)": -1.16, "ωB97M-V": -1.13, "spread": "0.29 eV (29%)"}, "vibrations": "calculated", "desorption": {"log10_rate_constant_per_second": {"r²SCAN+rVV10": [7.4, 9.5, 10.8], "rev-vdW-DF2": [8.9, 10.7, 11.9], "optB88-vdW": [5.5, 7.9, 9.5], "HSE06-D3(BJ)": [5.7, 8.1, 9.7], "ωB97M-V": [8.3, 9.9]}}}, "fastest_reaction_by_r²SCAN+rVV10_at_250_C": {"equation": "Ru(PhEt)(Et-chd) → Ru(PhEt)* + Et-chd", "doubts": ["Its top is the highest structure on the lowest way through all that DFT's search calculated, and may be no true saddle.", "Some of these results are doubtful; see the notes after them."], "sort": "loss of its Et-chd to the gas", "lengths_at_its_top_Å": {"Ru–C, parting": 4.72, "Ru–N, forming": 2.32}, "desorption_barrier_of_the_by_product_eV": {"rev-vdW-DF2": 0.47, "optB88-vdW": 0.73, "HSE06-D3(BJ)": 0.61}, "vibrations": "calculated", "log10_prefactor_per_second_at_250_C": 15.1, "notes_on_the_results": {"doubts": ["An approximate top stands in for its transition state, so its rate is rough.", "The total spin changes on its way, and that crossing wasn't calculated."]}}, "other_reactions": [{"equation": "N–H* + Ru(PhEt)(Et-chd) → N–Ru(PhEt)(Et-chd·H)*", "doubts": ["Some of these results are doubtful; see the notes after them."], "notes_on_the_results": {"doubts": ["At 250 °C its product mostly falls back.", "Its path passes through a reacted state 0.4 eV below its product in r²SCAN+rVV10, in which the new bonds aren't yet those of the equation. The reaction may stop there, and that earlier step has no rate of its own here."]}}, {"equation": "N–H* + Ru(PhEt)(Et-chd) → N–Ru(Et-chd)(PhEt·H)*", "doubts": ["Some of these results are doubtful; see the notes after them."], "notes_on_the_results": {"doubts": ["At 250 °C its product mostly falls back.", "On its path the molecule comes near its periodic image, so the values include that contact."]}}], "notes_on_the_results": {"doubts": ["The bound molecule comes within 2.9 Å of its periodic image, so its energy includes that contact."]}}}, "inhibitor_on_the_clean_surfaces": {"TiN(100)": {"cell": "1.16 nm², 104 atoms before the gas, 3×3 k-points and 540 eV", "doubts": ["Some of these results are doubtful; see the notes after them."], "whole_molecule": {"held_by": "1 bond between its O and the face's Ti and 1 hydrogen bond between its H and the face's N", "shortest_distances_Å": {"its O to the face's Ti": 2.17, "its H to the face's N": 1.56}, "its_most_stretched_bond": "O–H, by 9%", "bader_charge_of_the_bound_molecule_e": -0.11, "binding_energy_eV": {"r²SCAN+rVV10": -1.21, "rev-vdW-DF2": -1.04, "optB88-vdW": -1.12, "spread": "0.17 eV (14%)"}, "vibrations": "calculated", "desorption": {"log10_prefactor_per_second_at_250_C": 17.2, "log10_rate_constant_per_second": {"r²SCAN+rVV10": [3.3, 7.7], "rev-vdW-DF2": [5.2, 7.5, 9.1], "optB88-vdW": [4.4, 6.8, 8.5]}}}, "fastest_reaction_by_r²SCAN+rVV10_at_250_C": {"equation": "AcOH → OAc* + H*, by O–H scission, with the H going to the face's N", "sort": "scission of its O–H bond at the face's N", "lengths_at_its_top_Å": {"O–H, parting": 1.17, "H–N, forming": 1.35}, "bader_charge_of_the_gas's_atoms_at_its_end_e": -0.4, "vibrations": "calculated"}, "notes_on_the_results": {"doubts": ["The program warned of the electronic state or energy of the bound molecule (density in vacuum)."]}}, "Si₃N₄": {"cell": "1.16 nm², 105 atoms before the gas, 1×1 k-points and 540 eV", "whole_molecule": {"held_by": "1 hydrogen bond between its H and the face's N and 2 hydrogen bonds between its O and the face's H", "shortest_distances_Å": {"its H to the face's N": 1.56, "its O to the face's H": 1.89}, "its_most_stretched_bond": "O–H, by 8%", "bader_charge_of_the_bound_molecule_e": -0.1, "binding_energy_eV": {"r²SCAN+rVV10": -1.02, "rev-vdW-DF2": -0.93, "optB88-vdW": -1.04, "HSE06-D3(BJ)": -1.05, "ωB97M-V": -0.95, "spread": "0.12 eV (12%)"}, "vibrations": "calculated", "desorption": {"log10_rate_constant_per_second": {"r²SCAN+rVV10": [6.9, 9.0, 10.5], "rev-vdW-DF2": [7.9, 9.9, 11.2], "optB88-vdW": [6.6, 8.9, 10.3], "HSE06-D3(BJ)": [6.5, 10.3], "ωB97M-V": [7.8, 9.8, 11.1]}}}, "fastest_reaction_by_r²SCAN+rVV10_at_250_C": {"equation": "NH₂* + AcOH → OAc* + NH₃", "doubts": ["Some of these results are doubtful; see the notes after them."], "sort": "condensation of its O–H with the face's N–H group", "lengths_at_its_top_Å": {"O–H, parting": 1.55, "H–N, forming": 1.07, "Si–O, forming": 2.17}, "reaction_energy_with_the_by_product_in_the_gas_eV": {"r²SCAN+rVV10": -0.68, "rev-vdW-DF2": -0.58, "optB88-vdW": -0.68, "HSE06-D3(BJ)": -0.63, "ωB97M-V": -0.69, "spread": "0.11 eV (16%)"}, "desorption_barrier_of_the_by_product_eV": {"r²SCAN+rVV10": 0.33, "rev-vdW-DF2": 0.28, "optB88-vdW": 0.34, "HSE06-D3(BJ)": 0.29, "ωB97M-V": 0.34, "spread": "0.06 eV (18%)"}, "vibrations": "calculated and estimated", "log10_prefactor_per_second_at_250_C": 13.3, "notes_on_the_results": {"doubts": ["Its top has no imaginary vibration among the atoms that were moved, so it's very flat, or needs more of the face to move."]}}, "other_reactions": [{"equation": "AcOH → OAc* + H*, by O–H scission, opening one of the face's Si–N bonds", "notes_on_the_results": {"doubts": ["At 250 °C its product mostly falls back."]}}]}}, "inhibitor_layers": {"TiN(100)": {"form": "a layer of C₂H₃O₂ from AcOH, held by O–Ti bonds (AcOH → C₂H₃O₂* + ½ H₂)", "molecules_in_the_cell": 10, "molecules_per_nm2": 5.6, "height_Å": 4.5, "bonds_to_the_face": {"O–Ti": {"for_each_molecule": 2.0, "mean_Å": 2.05}}, "share_of_the_face_hidden_from_above": 0.87, "widest_opening_from_above_Å": 1.7, "widest_opening_with_one_missing_Å": 4.1, "energy_of_adding_the_first_eV": {"r²SCAN+rVV10": -2.52, "rev-vdW-DF2": -2.22, "optB88-vdW": -2.38, "spread": "0.30 eV (12%)"}, "loss_by_heat": {"equation": "C₂H₃O₂* → C₂H₃O* + O*", "doubts": ["An acid's layer on a metal may also decompose by C–H scission, which wasn't searched, and so may go far sooner than this.", "Some of these results are doubtful; see the notes after them."], "reaction_energy_eV": {"r²SCAN+rVV10": 1.97, "rev-vdW-DF2": 2.08, "optB88-vdW": 1.93, "spread": "0.15 eV (8%)"}, "vibrations": "calculated and estimated", "log10_rate_of_crossing_its_top_per_molecule_per_second": {"r²SCAN+rVV10": [-13.0, -7.9, -4.5], "rev-vdW-DF2": [-13.8, -8.6, -5.1], "optB88-vdW": [-12.5, -7.6, -4.2], "spread": [1.3, 1.0, 0.9]}, "notes_on_the_results": {"doubts": ["By r²SCAN+rVV10 at 250 °C its product mostly falls back, so its rate of crossing is an upper limit on its decomposing by this path.", "In C₂H₃O₂* → C₂H₃O* + O* nothing was followed to the gas. Its products lie where the path ended, which may be far above their lowest places. So the molecule may decompose nearly as fast as it crosses that top."]}}, "loss_by_H₂": {"equation": "C₂H₃O₂* + H₂ → AcOH + H*", "doubts": ["Some of these results are doubtful; see the notes after them."], "note": "In r²SCAN+rVV10 its top is crossed far faster than this, and the rate is set by the escape of what leaves.", "reaction_energy_with_the_by_product_adsorbed_eV": {"r²SCAN+rVV10": 1.04, "rev-vdW-DF2": 1.06, "optB88-vdW": 1.09, "spread": "0.05 eV (5%)"}, "reaction_energy_with_the_by_product_in_the_gas_eV": {"r²SCAN+rVV10": 2.88, "rev-vdW-DF2": 2.73, "optB88-vdW": 2.93, "spread": "0.20 eV (7%)"}, "vibrations": "calculated", "log10_rate_per_molecule_per_second": {"r²SCAN+rVV10": [-26.1, -19.5, -15.0], "rev-vdW-DF2": [-24.4, -18.1, -13.8], "optB88-vdW": [-26.7, -20.0, -15.4], "spread": [2.3, 1.9, 1.6]}, "notes_on_the_results": {"doubts": ["Another proposed path, which might be lower, came to nothing in DFT.", "Its saddle is very loose, or another motion's."]}}}, "Si₃N₄": {"form": "a layer of C₂H₃O₂ from AcOH, held by O–Si bonds, in place of some of the face's NH₂ (AcOH + NH₂* → C₂H₃O₂* + NH₃)", "molecules_in_the_cell": 5, "molecules_per_nm2": 4.3, "height_Å": 2.9, "bonds_to_the_face": {"O–Si": {"for_each_molecule": 1.0, "mean_Å": 1.67}}, "hydrogen_bonds": {"the face's N–H to its O": {"for_each_molecule": 0.6, "mean_Å": 2.16}}, "share_of_the_face_hidden_from_above": 0.73, "widest_opening_from_above_Å": 3.4, "widest_opening_with_one_missing_Å": 3.4, "face's_protons_left_in_the_cell": {"N–H": 5}, "energy_of_adding_the_first_eV": {"r²SCAN+rVV10": -0.74, "rev-vdW-DF2": -0.68, "optB88-vdW": -0.79, "HSE06-D3(BJ)": -0.7, "ωB97M-V": -0.77, "spread": "0.11 eV (15%)"}, "loss_by_heat": {"equation": "C₂H₃O₂* + H* → AcOH", "doubts": ["Some of these results are doubtful; see the notes after them."], "note": "In r²SCAN+rVV10 its top is crossed far faster than this, and the rate is set by the escape of what leaves.", "reaction_energy_with_the_by_product_adsorbed_eV": {"r²SCAN+rVV10": 1.95, "rev-vdW-DF2": 1.85, "optB88-vdW": 1.94, "HSE06-D3(BJ)": 1.97, "ωB97M-V": 2.05, "spread": "0.20 eV (10%)"}, "reaction_energy_with_the_by_product_in_the_gas_eV": {"r²SCAN+rVV10": 4.13, "rev-vdW-DF2": 3.84, "optB88-vdW": 4.05, "HSE06-D3(BJ)": 4.16, "ωB97M-V": 4.24, "spread": "0.40 eV (10%)"}, "vibrations": "calculated", "log10_rate_per_molecule_per_second": {"r²SCAN+rVV10": [-30.1, -20.9, -14.6], "rev-vdW-DF2": [-26.7, -18.1, -12.3], "optB88-vdW": [-29.2, -20.1, -14.0], "HSE06-D3(BJ)": [-30.4, -21.1, -14.9], "ωB97M-V": [-31.4, -21.9, -15.5], "spread": [4.7, 3.8, 3.2]}, "notes_on_the_results": {"doubts": ["One of its bonds parts where no saddle was located, so its saddle is that of another stage.", "Its saddle is very loose, or another motion's.", "The layer is crowded, in that its weakest molecule gains 0.3 eV less than a lone one in r²SCAN+rVV10. Any one molecule's loss can relieve that, so a fast loss may only thin the layer."]}}, "loss_by_H₂": {"equation": "C₂H₃O₂* + H₂ → AcOH + H*", "doubts": ["Some of these results are doubtful; see the notes after them."], "reaction_energy_with_the_by_product_in_the_gas_eV": {"r²SCAN+rVV10": 1.1, "rev-vdW-DF2": 0.97, "optB88-vdW": 1.14, "HSE06-D3(BJ)": 0.94, "ωB97M-V": 1.13, "spread": "0.20 eV (18%)"}, "vibrations": "calculated", "log10_rate_per_molecule_per_second": {"r²SCAN+rVV10": [-20.7, -16.2, -13.2], "rev-vdW-DF2": [-20.1, -15.8, -12.8], "optB88-vdW": [-21.0, -16.5, -13.4], "HSE06-D3(BJ)": [-20.8, -16.4, -13.3], "ωB97M-V": [-23.3, -18.3, -15.0], "spread": [3.2, 2.5, 2.2]}, "notes_on_the_results": {"doubts": ["The layer is crowded, in that its weakest molecule gains 0.3 eV less than a lone one in r²SCAN+rVV10. Any one molecule's loss can relieve that, so a fast loss may only thin the layer."]}}}}, "precursor_on_a_full_layer": {"TiN(100)": {"cell": "1.78 nm², with 230 atoms in the slab and its layer, 2×2 k-points and a cutoff of 540 eV", "not_searched": ["The clean face's reaction Ru(PhEt)(Et-chd) → Ru(Et-chd)* + PhEt* wasn't searched here."], "whole_molecule": {"held_by": "no bond or hydrogen bond, going by distances", "shortest_distances_Å": {"its H to an inhibitor's H": 2.07}, "height_of_its_Ru_above_the_undisturbed_layer's_highest_heavy_atom_Å": 2.8, "bader_charge_of_the_bound_molecule_e": 0.03, "binding_energy_eV": {"r²SCAN+rVV10": -0.63, "rev-vdW-DF2": -0.46, "optB88-vdW": -0.75, "spread": "0.29 eV (46%)"}, "vibrations": "estimated", "desorption": {"log10_rate_constant_per_second": {"r²SCAN+rVV10": [12.9, "at once", "at once"], "rev-vdW-DF2": ["at once", "at once", "at once"], "optB88-vdW": [11.5, 12.9, "at once"]}}}}, "Si₃N₄": {"cell": "1.16 nm², with 125 atoms in the slab and its layer, 1×1 k-points and a cutoff of 540 eV", "doubts": ["Some of these results are doubtful; see the notes after them."], "not_searched": ["The clean face's reaction N–H* + Ru(PhEt)(Et-chd) → N–Ru(PhEt)(Et-chd·H)* wasn't searched here."], "whole_molecule": {"held_by": "no bond or hydrogen bond, going by distances", "shortest_distances_Å": {"its H to an inhibitor's H": 2.13}, "height_of_its_Ru_above_the_undisturbed_layer's_highest_heavy_atom_Å": 1.7, "bader_charge_of_the_bound_molecule_e": 0.02, "binding_energy_eV": {"r²SCAN+rVV10": -0.97, "rev-vdW-DF2": -0.83, "optB88-vdW": -1.25, "HSE06-D3(BJ)": -0.96, "ωB97M-V": -1.13, "spread": "0.42 eV (43%)"}, "vibrations": "estimated", "desorption": {"log10_prefactor_per_second_at_250_C": 19.1, "log10_rate_constant_per_second": {"r²SCAN+rVV10": [8.9, 10.9, 12.2], "rev-vdW-DF2": [10.5, 12.1, "at once"], "optB88-vdW": [5.5, 8.1, 9.9], "HSE06-D3(BJ)": [8.9, 10.9, 12.2], "ωB97M-V": [6.9, 9.3, 10.8], "spread": [5.0, 4.0, null]}}}, "other_reactions": [{"equation": "N–H* + Ru(PhEt)(Et-chd) → N–Ru(Et-chd)(PhEt·H)*", "r²SCAN+rVV10": {"reaction_energy_eV": 1.9}, "notes_on_the_results": {"doubts": ["At 250 °C its product mostly falls back."]}}], "notes_on_the_results": {"doubts": ["The bound precursor comes within 2.9 Å of its periodic image, so its energy includes that contact.", "D3's coefficients for Ru switch near these structures, by a step of about 0.14 eV for each such atom, so HSE06-D3(BJ)'s values are less sure."]}}}, "precursor_on_a_layer_with_one_molecule_missing": {"TiN(100)": {"cell": "1.78 nm², with 223 atoms in the slab and its layer, 2×2 k-points and a cutoff of 540 eV", "not_searched": ["The clean face's reaction Ru(PhEt)(Et-chd) → Ru(Et-chd)* + PhEt* wasn't searched here.", "The products of an attack at a lone pair of the inhibitor's O didn't keep their bonds as DFT relaxed them."], "whole_molecule": {"held_by": "no bond or hydrogen bond, going by distances", "shortest_distances_Å": {"its H to the face's Ti": 3.02}, "height_of_its_Ru_above_the_undisturbed_layer's_highest_heavy_atom_Å": 1.7, "bader_charge_of_the_bound_molecule_e": 0.01, "binding_energy_eV": {"r²SCAN+rVV10": -1.15, "rev-vdW-DF2": -0.89, "optB88-vdW": -1.33, "spread": "0.44 eV (38%)"}, "vibrations": "estimated", "desorption": {"log10_prefactor_per_second_at_250_C": 19.1, "log10_rate_constant_per_second": {"r²SCAN+rVV10": [6.7, 9.1, 10.7], "rev-vdW-DF2": [9.8, 11.6, 12.8], "optB88-vdW": [4.5, 7.3, 9.2], "spread": [5.3, 4.3, 3.6]}}}}, "Si₃N₄": {"cell": "1.16 nm², with 121 atoms in the slab and its layer, 1×1 k-points and a cutoff of 540 eV", "doubts": ["Some of these results are doubtful; see the notes after them."], "not_searched": ["The clean face's reaction N–H* + Ru(PhEt)(Et-chd) → N–Ru(PhEt)(Et-chd·H)* wasn't searched here.", "The products of an attack at a lone pair of the inhibitor's O didn't keep their bonds as DFT relaxed them."], "whole_molecule": {"held_by": "no bond or hydrogen bond, going by distances", "shortest_distances_Å": {"its H to an inhibitor's O": 2.22}, "height_of_its_Ru_above_the_undisturbed_layer's_highest_heavy_atom_Å": 1.3, "bader_charge_of_the_bound_molecule_e": 0.02, "binding_energy_eV": {"r²SCAN+rVV10": -1.02, "rev-vdW-DF2": -0.87, "optB88-vdW": -1.29, "HSE06-D3(BJ)": -1.01, "spread": "0.42 eV (41%)"}, "vibrations": "estimated", "desorption": {"log10_prefactor_per_second_at_250_C": 19.1, "log10_rate_constant_per_second": {"r²SCAN+rVV10": [8.2, 10.3, 11.7], "rev-vdW-DF2": [10.0, 11.8, 12.9], "optB88-vdW": [5.0, 7.7, 9.5], "HSE06-D3(BJ)": [8.4, 10.5, 11.8], "spread": [5.0, 4.1, 3.4]}}}, "other_reactions": [{"equation": "N–H* + Ru(PhEt)(Et-chd) → N–Ru(Et-chd)(PhEt·H)*", "doubts": ["Some of these results are doubtful; see the notes after them."], "r²SCAN+rVV10": {"reaction_energy_eV": 0.89}, "notes_on_the_results": {"doubts": ["At 250 °C its product mostly falls back.", "Its saddle wasn't followed down to the reactants and the products."]}}], "notes_on_the_results": {"doubts": ["The bound precursor comes within 2.8 Å of its periodic image, so its energy includes that contact."]}}}, "comparison": {"about": "These are calculated steps on ideal slabs, and no forecast of whether or where a film grows, even where the methods agree. A rule that we built on such steps called 22 of 50 published cases of selective deposition rightly (44%), where always saying “no selectivity” gets 25. What follows comes from the same states as the rates above. The precursor's uptake is how often an empty site gains it for at least a second. Where the bound molecule stays that long, every collision is assumed to count, less any that a calculated saddle before that state turns back. Otherwise it's the collisions times the chance of its likeliest reaction that leaves its central atom there. It has a range where a product can fall back or carry that atom off, or where the whole molecule, if it ignored its neighbours, would fill most sites but leaves within a second, as the further step that uses that state up takes a second or no time. Where r²SCAN+rVV10 has a by-product leave within that second, its calculated exit is the further step, and gives no range. By our own criterion the inhibitor stays where a lone molecule takes the layer's form within 100 s at 100 Pa, and then can't return to the gas within a second. A form that loses an H to a metal, or an acidic one to a bare metallic nitride's N or a metal's adsorbed O (whose hop to the metal is assumed), stays instead unless it's over 0.2 eV uphill in free energy, with that H adsorbed or gone as H₂ at 0.1 Pa, and always where we lack the H's energy. The layer is then taken to be complete, unless heat removes one of its molecules, or takes one over the top of a scission on a metal (other than a β hydrogen's), within a second, which may only thin it, and the precursor then has no rate. Nor has it where a form that wouldn't last crosses such a top, or loses one of two fragments other than H, sooner than it returns to the gas. Otherwise, where no form stays the surface is taken to be clean, though a few molecules may still break there, and where only another form does, whose layer wasn't calculated, the precursor has no rate. A layer is full by our own cut-off on what a further molecule gains, and a missing molecule's site is as it was before the inhibitor came. Further bonds, cross-links and reactions of a molecule's leftover ligands are left out, and only a few sorts of loss were searched. A form that has given off a by-product is assumed not to return, though on a hydroxylated oxide it might, by taking a neighbouring OH's proton.", "the_inhibitor's_fate": {"TiN(100)": {"note": "These leave out a possible way of decomposing, which wasn't searched.", "r²SCAN+rVV10": ["stays", "stays", "stays"], "rev-vdW-DF2": ["stays", "stays", "stays"], "optB88-vdW": ["stays", "stays", "stays"]}, "Si₃N₄": {"r²SCAN+rVV10": ["stays", "stays", "stays"], "rev-vdW-DF2": ["stays", "stays", "stays"], "optB88-vdW": ["stays", "stays", "stays"], "HSE06-D3(BJ)": ["stays", "stays", "stays"], "ωB97M-V": ["stays", "stays", "stays"]}}, "log10_of_the_precursor's_uptake_on_TiN(100)_over_that_on_Si₃N₄": {"without the inhibitor": {"r²SCAN+rVV10": ["8.6 to 10.9", 7.9, 6.2], "rev-vdW-DF2": ["5.5 to 11.6", "4.7 to 8.9", "4.2 to 7.2"], "optB88-vdW": ["5.9 to 18.2", "5.0 to 8.8", "4.4 to 6.5"], "spread": [7.3, 3.2, 2.0]}}, "at_250_C": {"the inhibitor": "By r²SCAN+rVV10, on TiN(100) the inhibitor stays, and on Si₃N₄ it stays. On TiN(100) the layer's form lasts only if the H that it loses is carried off. On TiN(100) the layer may decompose far sooner than calculated, by a scission that wasn't searched.", "without the inhibitor": "By r²SCAN+rVV10, on TiN(100) the precursor is taken up by reacting (Ru(PhEt)(Et-chd) → Ru(PhEt)* + Et-chd*), at about 10^-3 s⁻¹. On TiN(100) that reaction may have an easier way than the one that is given, so the rate may be too low. On TiN(100) a reaction whose path wasn't found could be faster. On Si₃N₄ the precursor is taken up by reacting (Ru(PhEt)(Et-chd) → Ru(PhEt)* + Et-chd), at under 10^-10 s⁻¹. On Si₃N₄ the top is approximate, so the rate is rough. On Si₃N₄ that reaction may have an easier way than the one that is given, so the rate may be too low. Its calculated uptake is at least tenfold faster on TiN(100) by all 3 methods. It's under 10^-4 s⁻¹ on both by rev-vdW-DF2."}}}